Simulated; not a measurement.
{"formula": "La3BiS6", "space_group": "Cmc2_1", "property": "lattice thermal conductivity", "of": {"temperature_K": 300}, "method": {"name": "harmonic phonons by finite displacements in r²SCAN+rVV10", "program": "Our DFT code for the forces and phonopy 4.13 for the interpolation, with our own scripts for the force constants and sums", "known_error": "In our tests of r²SCAN, 11 of 136 crystals with a measured structure had an imaginary mode, and in 7 crystals whose lowest mode was at 20i to 73i cm⁻¹, VASP's lay within 9 cm⁻¹ of it."}, "notes": ["Wavevectors q are in the reciprocal axes of the conventional cell. After ≡ comes the shortest equivalent one.", "The vibrations are calculated without spin–orbit coupling, which can shift them with such heavy atoms.", "The remaining notes are on the crystal's structure and ground state.", "Without spin–orbit coupling, the gap in r²SCAN+rVV10 of a compound of Pb, Bi or Po can be far wider than the real one, as it is in PbTe and Bi₂Te₃.", "With spin–orbit coupling a gap in r²SCAN+rVV10 is usually too narrow, so it needn't be nearer the real one than the gap without."], "values": {"conductivity_W_per_m_K": null}, "structure": {"cell": {"a": 11.086, "b": 13.918, "c": 7.073}, "sites": [["La", "4a", 0, 0.0988, 0], ["La", "8b", 0.1869, 0.3978, 0.0855], ["Bi", "4a", 0, 0.3251, 0.6048], ["S", "4a", 0, 0.2694, 0.2336], ["S", "4a", 0, 0.4898, 0.8444], ["S", "8b", 0.1662, 0.2376, 0.798], ["S", "8b", 0.164, 0.0259, 0.2904]], "relaxed_in": "r²SCAN+rVV10", "starting_structure": "a guess, made by putting other elements into a known structure and scaling its cell"}, "ground_state": {"method": "r²SCAN+rVV10", "program": "our DFT code", "energy_above_hull_meV_per_atom": 52, "magnetic_order": "none"}, "notes_on_the_results": {"notes": ["No conductivity was calculated, since the Boltzmann equation needs every phonon to be real.", "There are imaginary modes at 2 of the 6 wavevectors that were calculated. The lowest calculated mode is 25i cm⁻¹ at the zone-boundary point q = (1, 0, 0) ≡ (0, 1, 0). It has 68% of its kinetic energy on Bi and 25% on S. So the crystal would distort at 0 K, unless zero-point motion prevents it. Heat can make such a structure stable, which harmonic phonons can't show."]}, "run_times": {"this_property": ["Our DFT code, r²SCAN+rVV10 single point, 146 runs: from 22 s (20 atoms, 64 k-points) to 5.6 min (40 atoms, 32 k-points) on 16 vCPUs (Intel Xeon), summing to 3.5 h.", "Our DFT code, r²SCAN DFPT permittivity and Born charges with their ground state (20 atoms, 32 k-points, further k-points of its own for the field's response): 26 s on 16 vCPUs (Intel Xeon).", "phonopy, phonon spectrum and thermal properties from given force constants (20 atoms): 5 s on 4 vCPUs (AMD EPYC).", "phonopy, phonon density of states from given force constants (20 atoms): 2 s on 4 vCPUs (AMD EPYC).", "Together these used 56 vCPU-hours."]}}